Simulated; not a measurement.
{"material": "amorphous Al₂O₃", "defect": "N in place of O", "method": "These results are calculated by density functional theory, in the hybrid HSE06 unless a key names another functional. The film is modelled by 6 periodic cells, with no surface, which were chosen from 8 for a low energy and a wide gap. First the learned potential PET-MAD-S 1.6 quenched them from the melt at about 60 K/ps, with springs to keep hot anions from pairing. r²SCAN then aged each by keeping whichever of over 100 local disturbances lowered it, and r²SCAN+rVV10 relaxed it to zero stress. Plain r²SCAN then relaxed its atoms once more. Each site is a random O atom of a cell. The film only relaxes about the defect, and isn't melted or annealed with it, so an impurity that was there during growth may be bonded otherwise. Our plane-wave PAW DFT code relaxed each charge at fixed volume and spin, first in r²SCAN (500 eV) from distorted starts and from the neighbouring charges' structures, and then in HSE06 (450 eV) from the best of those, at the k-point (¼, ¼, ¼), with Γ too for the band edges. Spin–orbit coupling and zero-point motion are left out. Charged cells have Kumagai and Oba's correction, and vertical levels that of Gake et al., both in our own code, with the film's dielectric constants from perturbation theory in r²SCAN, at Γ in one to three of its cells.", "known_error": "In our tests, mostly on vacancies, H and main-group guests in oxides and nitrides, a site's thermodynamic level in HSE06 moved by 0.05 eV in VASP at the same structures (root mean square), by 0.2 in a cell four times as large, and by 0.2 with 60% more starts, which moved a mean of six sites by 0.1. Most hardly moved, and a few by 1 eV or more. Those starts moved HSE06's vertical levels by 0.4 eV, and formation energies in both HSE06 and r²SCAN by 0.2, apart from two sites in Si₃N₄. Where we compared them, HSE06's gaps of such cells lay from about 1.5 eV under measured ones (SiO₂ and AlN) to about 1 over (Nb₂O₅), so whether a level near an edge is in a real film's gap isn't settled.", "check_against_measurements": "In HSE06, eleven vertical levels in amorphous oxides were 0.9 eV from measured absorption, photoemission and detrapping energies (root mean square), which misses our bar of 0.6, though an absorption also has the attraction that these leave out. The error in a change was 1.2 eV, against 2.1 for predicting none. HSE06's thermodynamic levels in two silicate glasses failed against redox potentials in melts: under 80% of pairs were in order, and changes were worse than predicting none. A melt compensates each charge and these cells don't, and the errors follow the defect's charge, by about 1 eV for each unit.", "definitions": "A level is the Fermi level at which two relaxed charges are equal in energy, whatever barrier lies between them. A vertical level keeps the atoms of its first charge, and has no attraction between electron and hole. Each method's edges are its own highest filled and lowest empty levels of the same cell with nothing added. They can be tail states, and they and the film's own traps can lie on the miscoordinated atoms that a fast quench leaves. U is the level at which a charge gains an electron less that at which it loses one. It is given only at sites where every carrier is on or beside the defect, so its mean needn't be the difference of the mean levels. A carrier counts as spread if under about half of it lies in a sphere of 15 atoms' volume. So small a cell can't hold a shallow, hydrogen-like state. A state with no unpaired electron is spin-restricted. Each method has its own state of each charge, which is the lowest that it found, except that one with a spread carrier has to be 0.7 eV lower to count, and one with a carrier trapped elsewhere 0.5 eV. Charges that weren't tried can be lower, as the film itself can trap further carriers. A bond is any contact within 0.45 Å of the covalent radii's sum that no third atom bridges at over 80°. Formation energies have the Fermi level at the method's own valence edge, and exchange atoms with N₂ molecules and O₂ molecules. They leave out what the glass itself gained, where undoing the defect shows a gain. An atom's spin or share is that in its Voronoi cell.", "charges_tried": ["+1", "0", "−1"], "site": "1 of 6", "place_angstrom": [2.2, 10.81, 2.81], "bonds_of_the_O_that_was_there_in_r2scan": "Al at 1.78, Al at 1.79, Al at 1.92 Å", "the_host_cells_atoms_by_number_of_bonds_in_r2scan": {"Al": {"4": 16, "5": 25, "6": 3}, "O": {"3": 57, "4": 9}}, "structure_before_relaxing_made_from_the_r2scan_host": {"lattice_angstrom": [[10.449, 0.259, -0.019], [0.262, 10.756, 0.165], [-0.018, 0.166, 10.526]], "positions_angstrom": {"Al1": [6.58, 10.98, 6.12], "Al2": [1.52, 3.31, 2.31], "Al3": [10.37, 10.93, 10.51], "Al4": [8.77, 9.14, 6.63], "Al5": [0.96, 8.06, 4.69], "Al6": [7.98, 6.15, 5.68], "Al7": [7.41, 5.79, 0.95], "Al8": [1.61, 1.05, 4.25], "Al9": [8.69, 9.91, 3.99], "Al10": [6.87, 8.11, 9.58], "Al11": [3.22, 6.97, 6.41], "Al12": [0.59, 3.12, 9.96], "Al13": [7.49, 10.69, 8.89], "Al14": [1.97, 8.17, 0.34], "Al15": [7.81, 3.78, 6.49], "Al16": [9.69, 1.61, 2.25], "Al17": [3.84, 7.44, 8.91], "Al18": [6.01, 8.2, 6.85], "Al19": [8.77, 5.45, 8.91], "Al20": [4.64, 2.1, 4.0], "Al21": [2.36, 0.94, 8.54], "Al22": [9.95, 7.95, 9.27], "Al23": [9.3, 7.01, 3.03], "Al24": [0.28, 5.63, 0.72], "Al25": [6.92, 1.86, 1.5], "Al26": [3.53, 3.02, 10.41], "Al27": [8.29, 2.46, 8.82], "Al28": [2.07, 0.73, 1.0], "Al29": [0.48, 2.52, 6.94], "Al30": [1.43, 8.69, 7.69], "Al31": [2.34, 6.33, 3.1], "Al32": [4.79, 7.46, 1.51], "Al33": [3.37, 9.71, 3.6], "Al34": [5.03, 2.28, 7.23], "Al35": [3.55, 10.23, 6.75], "Al36": [7.92, 4.07, 3.42], "Al37": [2.69, 4.0, 5.0], "Al38": [4.94, 5.2, 5.42], "Al39": [5.03, 4.35, 2.28], "Al40": [3.0, 4.25, 7.91], "Al41": [9.11, 1.53, 5.36], "Al42": [6.05, 3.78, 9.64], "Al43": [5.94, 10.16, 3.1], "Al44": [8.3, 9.64, 1.15], "O45": [1.94, 4.58, 3.37], "O46": [7.37, 9.26, 7.85], "O47": [2.87, 2.28, 4.47], "O48": [5.61, 1.81, 5.51], "O49": [8.24, 3.07, 4.85], "O50": [7.26, 5.09, 9.97], "O51": [0.45, 1.38, 5.6], "O52": [5.01, 6.96, 5.99], "O53": [10.07, 8.86, 7.75], "O54": [2.48, 8.13, 3.67], "O55": [6.75, 4.95, 2.36], "O56": [8.8, 0.74, 9.12], "O57": [8.7, 5.3, 7.07], "O58": [3.09, 5.77, 5.11], "O59": [8.58, 5.74, 4.06], "O60": [0.42, 1.44, 0.49], "O61": [3.13, 1.2, 10.1], "O62": [4.38, 0.35, 3.52], "O63": [6.9, 3.4, 7.97], "O64": [1.96, 10.34, 7.85], "O65": [0.55, 2.14, 3.14], "O66": [9.4, 3.76, 9.33], "O67": [7.03, 10.84, 1.94], "O68": [7.63, 7.79, 6.01], "O69": [8.44, 10.92, 6.26], "O70": [6.68, 4.94, 5.61], "O71": [0.93, 1.95, 8.52], "O72": [2.21, 3.86, 9.5], "O73": [0.57, 3.97, 1.0], "O74": [9.1, 6.2, 1.45], "O75": [1.55, 7.63, 6.25], "O76": [3.39, 8.48, 7.52], "O77": [3.28, 6.01, 8.01], "O78": [5.64, 2.51, 2.51], "O79": [9.16, 0.23, 1.28], "O80": [1.66, 3.81, 6.61], "O81": [7.11, 9.7, 10.31], "O82": [8.29, 7.22, 9.16], "O83": [4.59, 4.06, 4.02], "O84": [6.38, 7.2, 0.72], "O85": [4.09, 6.06, 2.31], "O86": [1.51, 6.75, 1.33], "O87": [4.86, 3.98, 0.5], "O88": [5.26, 9.76, 6.36], "O89": [4.51, 3.19, 8.81], "O90": [9.11, 2.58, 7.05], "O91": [0.46, 6.75, 3.66], "O92": [5.56, 7.6, 8.55], "O93": [9.7, 9.16, 10.57], "O94": [8.35, 2.8, 2.16], "O95": [4.81, 8.87, 2.59], "O96": [3.57, 1.15, 7.28], "O97": [8.56, 8.64, 2.68], "O98": [4.19, 3.9, 6.51], "O99": [6.98, 2.36, 10.28], "O100": [3.71, 7.99, 10.61], "O101": [1.62, 10.07, 10.91], "O102": [6.21, 0.95, 7.76], "O103": [2.65, 10.26, 5.2], "O104": [9.19, 0.72, 3.74], "O105": [2.79, 2.45, 1.48], "O106": [7.01, 10.05, 4.48], "O107": [9.82, 9.03, 5.05], "O108": [10.35, 6.18, 9.54], "O109": [1.44, 7.9, 9.27], "N110": [2.2, 10.81, 2.81]}}, "gap_in_hse06_ev": 5.67, "gap_in_r2scan_ev": 4.57, "levels": [{"charges": "+1/0", "above_valence_edge_in_hse06_ev": 2.05, "below_conduction_edge_in_hse06_ev": 3.62, "above_valence_edge_in_r2scan_ev": 1.01}, {"charges": "0/−1", "above_valence_edge_in_hse06_ev": 3.06, "below_conduction_edge_in_hse06_ev": 2.61, "above_valence_edge_in_r2scan_ev": 2.26}], "vertical_levels": [{"from_charge": "0", "to_charge": "+1", "above_valence_edge_in_hse06_ev": -0.31, "below_conduction_edge_in_hse06_ev": 5.98, "notes_on_hse06": ["Here it lies within the valence band."]}, {"from_charge": "0", "to_charge": "−1", "above_valence_edge_in_hse06_ev": 4.63, "below_conduction_edge_in_hse06_ev": 1.04}, {"from_charge": "−1", "to_charge": "0", "above_valence_edge_in_hse06_ev": 1.51, "below_conduction_edge_in_hse06_ev": 4.16}], "u_by_charge_in_hse06_ev": {"0": 1.01}, "states_in_hse06": [{"charge": "+1", "unpaired_electrons": 0, "carriers": "on or beside the defect", "lowest_of_the_charges_tried_at_fermi_levels": "below 2.05 eV", "formation_energy_in_hse06_ev": 3.28, "formation_energy_in_r2scan_ev": 4.27, "correction_included_in_hse06_ev": 0.24, "bonds_of_the_added_N": "O at 1.52, Al at 1.82, Al at 1.89, Al at 2.08 Å", "new_bonds_between_anions": ["O62–N110 at 1.52 Å"], "other_minima": [{"uncorrected_energy_over_this_in_hse06_ev": 0.86, "unpaired_electrons": 2}], "unpaired_electrons_tried_in_either_method": [0, 2], "starts": {"HSE06": 2, "r²SCAN": 14}, "largest_force_ev_per_angstrom": 0.052, "relaxed_positions_of_atoms_that_moved_over_0.15_angstrom": {"Al5": [0.83, 7.88, 4.75], "Al8": [1.77, 1.01, 4.29], "Al9": [8.58, 9.89, 4.1], "Al28": [2.23, 0.75, 0.97], "Al33": [3.36, 9.37, 3.71], "O54": [2.32, 8.01, 3.69], "O60": [0.57, 1.39, 0.37], "O62": [4.2, 0.51, 3.17], "O65": [0.71, 1.86, 3.01], "O91": [0.37, 6.61, 3.68], "O95": [4.83, 8.76, 2.74], "O101": [1.65, 10.03, 11.18], "O106": [6.85, 10.15, 4.42], "N110": [3.05, 10.94, 2.85]}}, {"charge": "0", "unpaired_electrons": 1, "carriers": "on or beside the defect", "lowest_of_the_charges_tried_at_fermi_levels": "above 2.05 eV and below 3.06 eV", "formation_energy_in_hse06_ev": 5.33, "formation_energy_in_r2scan_ev": 5.28, "bonds_of_the_added_N": "Al at 1.83, Al at 1.84, Al at 1.98 Å", "atoms_with_most_spin": [{"atom": "N110", "spin": 0.86}], "unpaired_electrons_tried_in_either_method": [1], "starts": {"HSE06": 1, "r²SCAN": 13}, "largest_force_ev_per_angstrom": 0.03}, {"charge": "−1", "unpaired_electrons": 0, "lowest_of_the_charges_tried_at_fermi_levels": "above 3.06 eV", "formation_energy_in_hse06_ev": 8.39, "formation_energy_in_r2scan_ev": 7.53, "correction_included_in_hse06_ev": 0.23, "bonds_of_the_added_N": "Al at 1.79, Al at 1.82, Al at 1.88 Å", "unpaired_electrons_tried_in_either_method": [0], "starts": {"HSE06": 1, "r²SCAN": 7}, "largest_force_ev_per_angstrom": 0.023, "relaxed_positions_of_atoms_that_moved_over_0.15_angstrom": {"O65": [0.49, 2.29, 3.2], "O101": [1.62, 10.14, 10.69], "N110": [1.97, 10.75, 2.8]}}]}